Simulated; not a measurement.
{"material": "amorphous Si₆₆Al₁₂P₁₂Y₁₀ oxide", "family": "silicate glasses and oxynitrides", "design": {"base": "Si", "second": "Al", "second_percent": 12, "third": "Y", "third_percent": 10, "fourth": "P", "fourth_percent": 12, "nitrogen": 0}, "nominal_atomic_percent": {"Al": 4.07, "O": 66.1, "P": 4.07, "Si": 22.37, "Y": 3.39}, "method": "One cell of this glass, which learned potentials quenched from the melt and DFT then relaxed. One cell's values scatter about the glass's. Springs kept the hot anions from pairing. So fast a quench leaves more disorder than a real glass has, and the composition may really crystallise or unmix. VASP then calculated the cells in r²SCAN+rVV10 at one k-point, without spin. A learned potential proposes how the ions follow a strain or a field, and directions in which it slides are pinned. That can leave one cell's modulus a fifth too high. The moduli are Voigt's averages, an upper bound. Neighbours are counted within 1.32 times the cation's usual distance to its three nearest anions, and their means are over the cations. The mean bond length averages each kind of bond's median. The formation energy is from the elements' crystals and molecules, with no correction. The electrons' responses are plain r²SCAN's. The spectrum is of independent electrons on a finer mesh, with the empty bands raised by HSE06's shift. Tauc's line is fitted where α is 30,000 to 200,000 per cm, and no gap is given where it ends well below the cells' lowest transitions. The index is at 633 nm, from ε∞ in a finite field, with that spectrum's dispersion.", "check_against_measurements": {"summary": "Against measurements on dense films and bulk glasses of oxides and oxynitrides, this method's mean error, and its root-mean-square error in a change, were: density 1% low and 5% (45 cases); Young's modulus 18% low and 21% (29 cases); index 1% high and 3% (34 cases); dielectric constant κ 3% low and 37% (76 cases); Tauc gap 13% low and 23% (31 cases, and 1 with no value). Over amorphous materials of all sorts, they were 1% high and 2% for 50 bond lengths, and 1% high and 13% for 53 coordination numbers. No formation energy or thermal conductivity was compared.", "properties": {"density": {"bar": "met", "least_change_taken_as_resolved": "12%"}, "Young's modulus": {"bar": "missed, with an error in a change of 21% (23% among films), against a bar of 11% and 64% for predicting no change", "least_change_taken_as_resolved": "26%"}, "refractive index": {"bar": "missed, with an error in a change of 4.1% among films, against a bar of 3.5% and 19% for predicting no change", "least_change_taken_as_resolved": "7%"}, "dielectric constant κ": {"bar": "missed, with an error in a change of 37% (45% among films), against a bar of 15% and 90% for predicting no change", "least_change_taken_as_resolved": "57%"}, "Tauc gap": {"bar": "missed, with an error in a change of 23%, against a bar of 9% and 39% for predicting no change", "least_change_taken_as_resolved": "26%"}, "mean bond length": {"bar": "missed, with an error in a change of 2.7% among films, against a bar of 2% and 22% for predicting no change", "least_change_taken_as_resolved": "4%"}, "mean coordination number": {"bar": "missed, with an error in a change of 13% (15% among films), against a bar of 10% and 69% for predicting no change", "least_change_taken_as_resolved": "17%"}}}, "atoms_in_the_cell": {"Al": 5, "O": 68, "P": 4, "Si": 23, "Y": 3}, "density_g_per_cm3": 2.494, "youngs_modulus_gpa": 72.674, "mean_coordination": 4.143, "mean_bond_length_angstrom": 1.704, "formation_energy_ev_per_atom": -2.978, "static_dielectric_constant": 4.955, "refractive_index": 1.516, "tauc_gap_ev": 6.666, "bulk_modulus_gpa": 51.134, "shear_modulus_gpa": 28.767, "electronic_dielectric_constant": 2.272, "hse06_gap_between_levels_at_gamma_ev": 5.924, "failures": [], "structure_from_the_learned_potential": {"cubic_cell_side_angstrom": 11.459, "positions_angstrom": {"Al": [[6.062, 9.753, 2.48], [10.622, 3.248, 0.797], [6.118, 3.415, 1.594], [8.168, 9.642, 8.346], [1.983, 2.186, 4.885]], "O": [[7.139, 7.136, 11.337], [0.168, 9.576, 10.909], [7.877, 7.967, 8.153], [4.933, 10.338, 1.243], [9.198, 1.715, 4.159], [1.25, 9.326, 2.908], [4.815, 6.113, 10.331], [9.495, 1.114, 8.859], [4.375, 3.003, 1.79], [11.331, 4.695, 1.512], [9.221, 6.044, 1.231], [7.579, 9.388, 1.674], [2.386, 3.671, 5.723], [4.595, 11.36, 10.293], [6.129, 1.58, 5.201], [8.819, 0.341, 2.01], [2.911, 4.78, 0.172], [10.196, 6.624, 7.528], [7.31, 5.738, 4.999], [6.56, 4.345, 3.071], [0.52, 11.424, 1.611], [11.161, 11.245, 4.14], [2.723, 9.845, 11.134], [1.622, 7.779, 0.644], [6.937, 1.921, 2.706], [5.375, 4.138, 5.258], [6.094, 1.593, 9.189], [2.827, 7.203, 2.847], [1.186, 0.647, 10.516], [2.651, 5.115, 9.018], [10.359, 1.13, 6.352], [4.619, 3.485, 10.003], [9.407, 3.594, 8.156], [0.805, 2.447, 0.919], [10.166, 9.625, 2.368], [2.554, 1.229, 8.381], [6.293, 4.791, 0.565], [7.091, 3.753, 9.583], [2.276, 6.182, 6.122], [6.328, 2.323, 0.087], [9.4, 10.53, 0.036], [9.113, 6.221, 9.915], [4.958, 6.067, 3.897], [4.601, 0.76, 3.203], [6.789, 10.489, 8.963], [0.294, 2.288, 4.548], [7.888, 5.495, 7.687], [5.117, 8.611, 3.357], [0.287, 2.445, 8.78], [2.829, 0.945, 5.771], [0.229, 4.906, 6.138], [1.522, 5.075, 3.91], [10.043, 3.089, 10.659], [7.117, 3.147, 6.969], [9.706, 8.125, 0.032], [1.6, 7.954, 9.408], [4.964, 6.946, 1.365], [2.422, 2.197, 3.137], [9.247, 2.911, 1.786], [4.526, 2.489, 7.084], [0.078, 7.048, 2.515], [4.674, 11.44, 7.641], [9.09, 10.533, 7.187], [0.195, 11.327, 8.191], [3.007, 0.726, 0.979], [9.684, 9.399, 9.331], [9.885, 5.469, 3.729], [6.701, 10.891, 3.669]], "P": [[1.621, 4.984, 5.425], [10.121, 9.405, 10.749], [6.143, 5.126, 4.292], [5.982, 2.796, 10.155]], "Si": [[7.825, 3.959, 8.151], [1.074, 1.024, 8.927], [5.797, 6.239, 0.173], [5.567, 0.024, 9.002], [8.712, 6.809, 11.377], [10.626, 1.204, 4.779], [10.121, 0.192, 7.633], [10.458, 5.847, 2.308], [10.173, 2.562, 9.178], [6.115, 0.878, 3.768], [3.918, 10.792, 0.153], [3.662, 4.933, 10.23], [3.679, 1.669, 2.303], [4.468, 7.264, 2.866], [3.609, 1.133, 7.155], [1.604, 8.708, 10.787], [8.883, 10.265, 1.609], [8.812, 6.706, 8.371], [1.451, 7.844, 2.256], [0.051, 10.41, 2.806], [8.61, 1.769, 2.658], [5.764, 2.835, 6.141], [1.285, 0.944, 0.617]], "Y": [[9.532, 5.31, 5.75], [1.204, 6.3, 8.036], [2.028, 4.222, 1.965]]}}, "structure_relaxed_by_dft": {"cubic_cell_side_angstrom": 11.458, "positions_angstrom": {"Al": [[6.065, 9.755, 2.476], [10.614, 3.255, 0.794], [6.124, 3.405, 1.588], [8.17, 9.655, 8.336], [1.977, 2.183, 4.872]], "O": [[7.127, 7.143, 11.337], [0.166, 9.565, 10.902], [7.903, 7.974, 8.173], [4.925, 10.34, 1.25], [9.182, 1.746, 4.171], [1.249, 9.325, 2.95], [4.821, 6.089, 10.316], [9.495, 1.107, 8.865], [4.384, 2.994, 1.78], [11.326, 4.703, 1.504], [9.219, 6.077, 1.251], [7.578, 9.413, 1.659], [2.384, 3.663, 5.713], [4.593, 11.366, 10.295], [6.12, 1.586, 5.195], [8.854, 0.349, 2.041], [2.909, 4.768, 0.155], [10.208, 6.603, 7.544], [7.314, 5.709, 4.999], [6.562, 4.313, 3.076], [0.53, 11.409, 1.616], [11.142, 11.257, 4.145], [2.715, 9.842, 11.134], [1.614, 7.789, 0.673], [6.931, 1.902, 2.694], [5.367, 4.138, 5.25], [6.086, 1.595, 9.184], [2.836, 7.209, 2.865], [1.177, 0.644, 10.516], [2.655, 5.092, 8.992], [10.357, 1.153, 6.359], [4.62, 3.469, 10.004], [9.4, 3.584, 8.144], [0.787, 2.443, 0.925], [10.17, 9.616, 2.369], [2.553, 1.226, 8.382], [6.303, 4.79, 0.572], [7.084, 3.752, 9.577], [2.292, 6.171, 6.11], [6.341, 2.322, 0.082], [9.428, 10.558, 0.049], [9.109, 6.21, 9.932], [4.984, 6.055, 3.877], [4.593, 0.758, 3.202], [6.792, 10.492, 8.963], [0.287, 2.297, 4.54], [7.885, 5.502, 7.7], [5.142, 8.597, 3.35], [0.284, 2.444, 8.776], [2.815, 0.94, 5.763], [0.238, 4.91, 6.111], [1.549, 5.074, 3.9], [10.038, 3.102, 10.654], [7.108, 3.154, 6.963], [9.684, 8.147, 0.009], [1.597, 7.918, 9.431], [4.938, 6.934, 1.348], [2.422, 2.199, 3.13], [9.234, 2.924, 1.781], [4.512, 2.488, 7.079], [0.078, 7.048, 2.539], [4.671, 11.44, 7.638], [9.083, 10.538, 7.163], [0.192, 11.323, 8.183], [3.0, 0.729, 0.973], [9.682, 9.457, 9.332], [9.895, 5.443, 3.736], [6.695, 10.88, 3.682]], "P": [[1.635, 4.979, 5.412], [10.118, 9.428, 10.746], [6.15, 5.107, 4.286], [5.985, 2.791, 10.151]], "Si": [[7.819, 3.962, 8.145], [1.072, 1.022, 8.926], [5.791, 6.231, 0.166], [5.564, 0.024, 8.998], [8.703, 6.82, 11.384], [10.61, 1.222, 4.784], [10.116, 0.193, 7.628], [10.459, 5.848, 2.316], [10.168, 2.561, 9.175], [6.11, 0.87, 3.767], [3.913, 10.787, 0.151], [3.663, 4.916, 10.211], [3.678, 1.667, 2.297], [4.476, 7.256, 2.861], [3.6, 1.127, 7.15], [1.598, 8.696, 10.8], [8.893, 10.279, 1.615], [8.821, 6.701, 8.386], [1.453, 7.844, 2.287], [0.05, 10.409, 2.821], [8.604, 1.782, 2.663], [5.753, 2.836, 6.14], [1.277, 0.941, 0.618]], "Y": [[9.541, 5.298, 5.754], [1.216, 6.299, 8.022], [2.028, 4.229, 1.95]]}}, "run_times": ["melt and quench on the learned potential PET-MAD-S 1.6, 6 runs (98 to 104 atoms): 3,585 to 5,702 s each on 4 vCPUs (AMD EPYC, Intel Xeon).", "r²SCAN+rVV10 relaxation in VASP, 6 runs (98 to 104 atoms): 243 to 641 s each on 16 vCPUs (AMD EPYC, Intel Xeon).", "r²SCAN response to a field in VASP, 4 runs (100 to 104 atoms): 834 to 1,416 s each on 16 vCPUs (AMD EPYC, Intel Xeon).", "r²SCAN+rVV10 force constants in VASP, 4 runs (100 to 104 atoms): 416 to 801 s each on 16 vCPUs (AMD EPYC, Intel Xeon).", "r²SCAN+rVV10 elastic constants in VASP, 5 runs (98 to 104 atoms): 675 to 1,684 s each on 16 vCPUs (AMD EPYC, Intel Xeon).", "HSE06 levels in VASP, 4 runs (100 to 104 atoms): 197 to 230 s each on 16 vCPUs (AMD EPYC).", "r²SCAN optical spectrum in VASP, 4 runs (100 to 104 atoms): 463 to 873 s each on 16 vCPUs (AMD EPYC).", "r²SCAN response to a field in VASP (again, by damped steps, as the Born charges had missed their sum rule) (103 atoms): 3,661 s on 16 vCPUs (AMD EPYC).", "r²SCAN+rVV10 elastic constants in VASP, with no result: 1,055 s on 16 vCPUs (AMD EPYC)."]}